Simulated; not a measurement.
{"material": "amorphous Sn₀.₈Ta₀.₂O₂.₁ on GaN", "family": "amorphous insulators on GaN and silicon carbide", "design": {"channel": "GaN", "host": "Sn", "guest": "Ta", "share": 0.2, "nitrogen": 0}, "what": "one periodic stack of amorphous Sn₀.₈Ta₀.₂O₂.₁ and GaN(0001), with two interfaces", "formula": "Ga120Sn32Ta8H18N120O93", "method": "Quenched from the melt with the learned potential PET-MAD, and partly relaxed in r²SCAN with the channel's inner planes held. The barriers use this stack's line-up, HSE06 edges for the channel, and dielectric-dependent PBE0 edges for the vibrating glass. The channel is two mirrored halves, whose backs are capped with hydrogen and face each other across a gap.", "check_against_measurements": {"summary": "Barriers for holes were compared with 18 photoemission values from three groups, mostly of simple oxides on GaN. A change of insulator within one group's values was 0.63 eV off, against 1.03 eV for predicting no change, but among the metal oxides alone it was hardly better than predicting no change. Barriers for electrons failed the same check (1.6 eV off, no better than no change), and oxynitrides, the interface's own dipole and the other properties are unchecked.", "properties": {"barrier for holes": {"bar": "missed, with an error in a change of 0.63 eV, where 0.5 was allowed and predicting no change gives 1.03", "least_change_taken_as_resolved": "0.65 eV"}}, "failed": {"barrier for electrons": "an error in a change of 1.63 eV, against a bar of 0.50 and 1.60 for predicting no change"}}, "known_limit": "Against 12 measured cases on GaN and SiC, ten of this method's conduction edges were within about 0.8 eV, as often high as low. MgO's was about 3 eV too low, and that of an oxide of Al and Ti 1.5 eV too high. So a change in the barrier for electrons between insulators was no better than predicting none.", "caveats": ["By our own rule, a cell is partly crystallised if its cations' strongest Bragg peak is over half a perfect crystal's. Glassy ones have 0.15 to 0.4 of it, and some lie between.", "The hybrid's gaps of these glasses can miss those of real films by about 2 eV either way. Silica's is 9.9 eV against a measured 8.9 (Afanas'ev and Stesmans, 2000), and MgO's barriers on GaN are 2.3 eV for holes and 0.1 for electrons, against a measured 1.2 and 2.8 (Supardan and colleagues, 2019)."], "quench_ps": 14.1, "partly_crystallised": false, "strongest_bragg_peak_of_the_cations": 0.286, "barriers_ev": {"electrons": -0.471, "holes": 1.121}, "r2scan_gap_at_one_k_point_ev": 1.619, "largest_force_left_ev_angstrom": 0.349, "structure_from_learned_potential": {"lattice_angstrom": [[9.567, 5.524, 0.0], [-9.567, 5.524, 0.0], [0.0, 0.0, 49.035]], "sites_fractional": [["Ga", 0.0031, 0.5028, 0.5715], ["Ga", 0.1705, 0.836, 0.5713], ["Ga", 0.0014, 0.0023, 0.5706], ["Ga", 0.1719, 0.336, 0.5729], ["Ga", 0.3379, 0.6691, 0.574], ["Ga", 0.3378, 0.1698, 0.5731], ["Ga", 0.5056, 0.5017, 0.5747], ["Ga", 0.6692, 0.8361, 0.5732], ["Ga", 0.5023, 0.0032, 0.5727], ["Ga", 0.6694, 0.3303, 0.5721], ["Ga", 0.8344, 0.6695, 0.5728], ["Ga", 0.8326, 0.1652, 0.5715], ["N", 0.1714, 0.6694, 0.559], ["N", 0.3358, 0.0031, 0.5588], ["N", 0.1711, 0.1699, 0.5593], ["N", 0.3405, 0.5032, 0.5599], ["N", 0.5027, 0.8363, 0.5596], ["N", 0.5046, 0.3369, 0.5595], ["N", 0.6681, 0.6681, 0.5596], ["N", 0.8337, 0.9985, 0.5583], ["N", 0.6661, 0.1659, 0.5578], ["N", 0.8348, 0.5022, 0.5598], ["N", 0.0015, 0.8327, 0.5584], ["N", 0.0021, 0.3334, 0.5592], ["Ga", 0.168, 0.6673, 0.5195], ["Ga", 0.3341, 0.0008, 0.5195], ["Ga", 0.1679, 0.1676, 0.5196], ["Ga", 0.3351, 0.5009, 0.5202], ["Ga", 0.5003, 0.8337, 0.52], ["Ga", 0.5006, 0.3342, 0.5199], ["Ga", 0.6664, 0.6666, 0.52], ["Ga", 0.8326, 0.9991, 0.5192], ["Ga", 0.666, 0.1661, 0.519], ["Ga", 0.8333, 0.5004, 0.5197], ["Ga", 0.9999, 0.8327, 0.5192], ["Ga", 0.0004, 0.333, 0.5196], ["N", 0.0, 0.5, 0.5062], ["N", 0.1667, 0.8333, 0.5062], ["N", 0.0, 0.0, 0.5062], ["N", 0.1667, 0.3333, 0.5062], ["N", 0.3333, 0.6667, 0.5062], ["N", 0.3333, 0.1667, 0.5062], ["N", 0.5, 0.5, 0.5062], ["N", 0.6667, 0.8333, 0.5062], ["N", 0.5, 0.0, 0.5062], ["N", 0.6667, 0.3333, 0.5062], ["N", 0.8333, 0.6667, 0.5062], ["N", 0.8333, 0.1667, 0.5062], ["Ga", 0.0, 0.5, 0.4663], ["Ga", 0.1667, 0.8333, 0.4663], ["Ga", 0.0, 0.0, 0.4663], ["Ga", 0.1667, 0.3333, 0.4663], ["Ga", 0.3333, 0.6667, 0.4663], ["Ga", 0.3333, 0.1667, 0.4663], ["Ga", 0.5, 0.5, 0.4663], ["Ga", 0.6667, 0.8333, 0.4663], ["Ga", 0.5, 0.0, 0.4663], ["Ga", 0.6667, 0.3333, 0.4663], ["Ga", 0.8333, 0.6667, 0.4663], ["Ga", 0.8333, 0.1667, 0.4663], ["N", 0.1667, 0.6667, 0.4532], ["N", 0.3333, 1.0, 0.4532], ["N", 0.1667, 0.1667, 0.4532], ["N", 0.3333, 0.5, 0.4532], ["N", 0.5, 0.8333, 0.4532], ["N", 0.5, 0.3333, 0.4532], ["N", 0.6667, 0.6667, 0.4532], ["N", 0.8333, 1.0, 0.4532], ["N", 0.6667, 0.1667, 0.4532], ["N", 0.8333, 0.5, 0.4532], ["N", 0.0, 0.8333, 0.4532], ["N", 1.0, 0.3333, 0.4532], ["Ga", 0.1667, 0.6667, 0.4133], ["Ga", 0.3333, 1.0, 0.4133], ["Ga", 0.1667, 0.1667, 0.4133], ["Ga", 0.3333, 0.5, 0.4133], ["Ga", 0.5, 0.8333, 0.4133], ["Ga", 0.5, 0.3333, 0.4133], ["Ga", 0.6667, 0.6667, 0.4133], ["Ga", 0.8333, 1.0, 0.4133], ["Ga", 0.6667, 0.1667, 0.4133], ["Ga", 0.8333, 0.5, 0.4133], ["Ga", 0.0, 0.8333, 0.4133], ["Ga", 1.0, 0.3333, 0.4133], ["N", 0.0, 0.5, 0.4002], ["N", 0.1667, 0.8333, 0.4002], ["N", 0.0, 0.0, 0.4002], ["N", 0.1667, 0.3333, 0.4002], ["N", 0.3333, 0.6667, 0.4002], ["N", 0.3333, 0.1667, 0.4002], ["N", 0.5, 0.5, 0.4002], ["N", 0.6667, 0.8333, 0.4002], ["N", 0.5, 0.0, 0.4002], ["N", 0.6667, 0.3333, 0.4002], ["N", 0.8333, 0.6667, 0.4002], ["N", 0.8333, 0.1667, 0.4002], ["Ga", 0.0, 0.5, 0.3603], ["Ga", 0.1667, 0.8333, 0.3603], ["Ga", 0.0, 0.0, 0.3603], ["Ga", 0.1667, 0.3333, 0.3603], ["Ga", 0.3333, 0.6667, 0.3603], ["Ga", 0.3333, 0.1667, 0.3603], ["Ga", 0.5, 0.5, 0.3603], ["Ga", 0.6667, 0.8333, 0.3603], ["Ga", 0.5, 0.0, 0.3603], ["Ga", 0.6667, 0.3333, 0.3603], ["Ga", 0.8333, 0.6667, 0.3603], ["Ga", 0.8333, 0.1667, 0.3603], ["N", 0.1667, 0.6667, 0.3473], ["N", 0.3333, 1.0, 0.3473], ["N", 0.1667, 0.1667, 0.3473], ["N", 0.3333, 0.5, 0.3473], ["N", 0.5, 0.8333, 0.3473], ["N", 0.5, 0.3333, 0.3473], ["N", 0.6667, 0.6667, 0.3473], ["N", 0.8333, 1.0, 0.3473], ["N", 0.6667, 0.1667, 0.3473], ["N", 0.8333, 0.5, 0.3473], ["N", 0.0, 0.8333, 0.3473], ["N", 1.0, 0.3333, 0.3473], ["H", 0.3333, 1.0, 0.3265], ["H", 0.1667, 0.1667, 0.3265], ["H", 0.3333, 0.5, 0.3265], ["H", 0.5, 0.8333, 0.3265], ["H", 0.6667, 0.6667, 0.3265], ["H", 0.6667, 0.1667, 0.3265], ["H", 0.8333, 0.5, 0.3265], ["H", 0.0, 0.8333, 0.3265], ["H", 1.0, 0.3333, 0.3265], ["Ga", 0.9976, 0.498, 0.9998], ["Ga", 0.1623, 0.829, 0.0001], ["Ga", 0.0019, 0.0013, 0.9984], ["Ga", 0.1678, 0.3363, 0.998], ["Ga", 0.3316, 0.6658, 0.9998], ["Ga", 0.3315, 0.1682, 0.0016], ["Ga", 0.5002, 0.5021, 0.0008], ["Ga", 0.6641, 0.8358, 0.0006], ["Ga", 0.4949, 0.0008, 0.999], ["Ga", 0.6656, 0.3334, 0.0014], ["Ga", 0.8345, 0.6663, 0.0], ["Ga", 0.8298, 0.1653, 0.9997], ["N", 0.1639, 0.6629, 0.0135], ["N", 0.3286, 0.9981, 0.0128], ["N", 0.1651, 0.1695, 0.013], ["N", 0.3324, 0.498, 0.0134], ["N", 0.4966, 0.8359, 0.0134], ["N", 0.4999, 0.3352, 0.0137], ["N", 0.6687, 0.6704, 0.0132], ["N", 0.8339, 0.0008, 0.0124], ["N", 0.6631, 0.165, 0.0135], ["N", 0.8326, 0.4986, 0.0141], ["N", 0.9984, 0.8343, 0.0131], ["N", 0.9989, 0.3312, 0.0122], ["Ga", 0.1664, 0.6659, 0.0528], ["Ga", 0.3329, 0.9992, 0.0527], ["Ga", 0.1659, 0.1673, 0.0525], ["Ga", 0.3327, 0.4992, 0.0527], ["Ga", 0.4991, 0.8337, 0.0527], ["Ga", 0.5003, 0.3339, 0.0532], ["Ga", 0.6674, 0.6674, 0.0528], ["Ga", 0.834, 0.0003, 0.0523], ["Ga", 0.6661, 0.166, 0.0528], ["Ga", 0.8337, 0.5, 0.0531], ["Ga", 0.9999, 0.8338, 0.0526], ["Ga", 0.0004, 0.3331, 0.0522], ["N", 0.0, 0.5, 0.066], ["N", 0.1667, 0.8333, 0.066], ["N", 0.0, 0.0, 0.066], ["N", 0.1667, 0.3333, 0.066], ["N", 0.3333, 0.6667, 0.066], ["N", 0.3333, 0.1667, 0.066], ["N", 0.5, 0.5, 0.066], ["N", 0.6667, 0.8333, 0.066], ["N", 0.5, 0.0, 0.066], ["N", 0.6667, 0.3333, 0.066], ["N", 0.8333, 0.6667, 0.066], ["N", 0.8333, 0.1667, 0.066], ["Ga", 0.0, 0.5, 0.1059], ["Ga", 0.1667, 0.8333, 0.1059], ["Ga", 0.0, 0.0, 0.1059], ["Ga", 0.1667, 0.3333, 0.1059], ["Ga", 0.3333, 0.6667, 0.1059], ["Ga", 0.3333, 0.1667, 0.1059], ["Ga", 0.5, 0.5, 0.1059], ["Ga", 0.6667, 0.8333, 0.1059], ["Ga", 0.5, 0.0, 0.1059], ["Ga", 0.6667, 0.3333, 0.1059], ["Ga", 0.8333, 0.6667, 0.1059], ["Ga", 0.8333, 0.1667, 0.1059], ["N", 0.1667, 0.6667, 0.119], ["N", 0.3333, 1.0, 0.119], ["N", 0.1667, 0.1667, 0.119], ["N", 0.3333, 0.5, 0.119], ["N", 0.5, 0.8333, 0.119], ["N", 0.5, 0.3333, 0.119], ["N", 0.6667, 0.6667, 0.119], ["N", 0.8333, 1.0, 0.119], ["N", 0.6667, 0.1667, 0.119], ["N", 0.8333, 0.5, 0.119], ["N", 0.0, 0.8333, 0.119], ["N", 1.0, 0.3333, 0.119], ["Ga", 0.1667, 0.6667, 0.1589], ["Ga", 0.3333, 1.0, 0.1589], ["Ga", 0.1667, 0.1667, 0.1589], ["Ga", 0.3333, 0.5, 0.1589], ["Ga", 0.5, 0.8333, 0.1589], ["Ga", 0.5, 0.3333, 0.1589], ["Ga", 0.6667, 0.6667, 0.1589], ["Ga", 0.8333, 1.0, 0.1589], ["Ga", 0.6667, 0.1667, 0.1589], ["Ga", 0.8333, 0.5, 0.1589], ["Ga", 0.0, 0.8333, 0.1589], ["Ga", 1.0, 0.3333, 0.1589], ["N", 0.0, 0.5, 0.172], ["N", 0.1667, 0.8333, 0.172], ["N", 0.0, 0.0, 0.172], ["N", 0.1667, 0.3333, 0.172], ["N", 0.3333, 0.6667, 0.172], ["N", 0.3333, 0.1667, 0.172], ["N", 0.5, 0.5, 0.172], ["N", 0.6667, 0.8333, 0.172], ["N", 0.5, 0.0, 0.172], ["N", 0.6667, 0.3333, 0.172], ["N", 0.8333, 0.6667, 0.172], ["N", 0.8333, 0.1667, 0.172], ["Ga", 0.0, 0.5, 0.2119], ["Ga", 0.1667, 0.8333, 0.2119], ["Ga", 0.0, 0.0, 0.2119], ["Ga", 0.1667, 0.3333, 0.2119], ["Ga", 0.3333, 0.6667, 0.2119], ["Ga", 0.3333, 0.1667, 0.2119], ["Ga", 0.5, 0.5, 0.2119], ["Ga", 0.6667, 0.8333, 0.2119], ["Ga", 0.5, 0.0, 0.2119], ["Ga", 0.6667, 0.3333, 0.2119], ["Ga", 0.8333, 0.6667, 0.2119], ["Ga", 0.8333, 0.1667, 0.2119], ["N", 0.1667, 0.6667, 0.2249], ["N", 0.3333, 1.0, 0.2249], ["N", 0.1667, 0.1667, 0.2249], ["N", 0.3333, 0.5, 0.2249], ["N", 0.5, 0.8333, 0.2249], ["N", 0.5, 0.3333, 0.2249], ["N", 0.6667, 0.6667, 0.2249], ["N", 0.8333, 1.0, 0.2249], ["N", 0.6667, 0.1667, 0.2249], ["N", 0.8333, 0.5, 0.2249], ["N", 0.0, 0.8333, 0.2249], ["N", 1.0, 0.3333, 0.2249], ["H", 0.3333, 1.0, 0.2457], ["H", 0.1667, 0.1667, 0.2457], ["H", 0.3333, 0.5, 0.2457], ["H", 0.5, 0.8333, 0.2457], ["H", 0.6667, 0.6667, 0.2457], ["H", 0.6667, 0.1667, 0.2457], ["H", 0.8333, 0.5, 0.2457], ["H", 0.0, 0.8333, 0.2457], ["H", 1.0, 0.3333, 0.2457], ["O", 0.2299, 0.9116, 0.7951], ["O", 0.1515, 0.9902, 0.6535], ["Sn", 0.4824, 0.8309, 0.6332], ["O", 0.4344, 0.2237, 0.8078], ["Sn", 0.6254, 0.8939, 0.8459], ["Sn", 0.3141, 0.7168, 0.8931], ["O", 0.9651, 0.7713, 0.9187], ["O", 0.0289, 0.9473, 0.881], ["O", 0.7949, 0.9238, 0.8675], ["O", 0.2053, 0.5707, 0.6594], ["Sn", 0.173, 0.7107, 0.6799], ["Sn", 0.8349, 0.8142, 0.8971], ["O", 0.6781, 0.3053, 0.609], ["Sn", 0.8786, 0.1445, 0.8858], ["Ta", 0.3799, 0.754, 0.7408], ["O", 0.8056, 0.0009, 0.9161], ["Sn", 0.6699, 0.5136, 0.9384], ["O", 0.0171, 0.0057, 0.9616], ["O", 0.4229, 0.425, 0.8411], ["Sn", 0.8113, 0.3231, 0.9396], ["O", 0.1809, 0.8446, 0.8504], ["O", 0.1927, 0.365, 0.6096], ["Sn", 0.5679, 0.3518, 0.6355], ["O", 0.6543, 0.4143, 0.7659], ["Ta", 0.5286, 0.235, 0.7744], ["O", 0.6145, 0.1332, 0.7608], ["O", 0.9014, 0.3694, 0.7589], ["O", 0.7899, 0.1162, 0.6062], ["O", 0.8398, 0.6345, 0.9635], ["Sn", 0.0304, 0.8587, 0.7928], ["Sn", 0.9735, 0.8597, 0.6904], ["O", 0.9369, 0.3144, 0.9106], ["O", 0.4736, 0.1835, 0.6583], ["O", 0.8003, 0.1606, 0.9622], ["O", 0.2281, 0.5538, 0.8673], ["O", 0.3285, 0.6418, 0.9638], ["O", 0.6374, 0.8434, 0.9636], ["Ta", 0.0142, 0.6615, 0.9379], ["Sn", 0.4898, 0.6668, 0.9415], ["O", 0.1296, 0.5946, 0.9187], ["O", 0.5244, 0.8303, 0.7686], ["O", 0.8281, 0.9065, 0.7097], ["Sn", 0.7849, 0.2169, 0.7304], ["O", 0.3232, 0.8855, 0.7465], ["Sn", 0.3443, 0.5625, 0.8358], ["O", 0.3461, 0.5507, 0.913], ["O", 0.8603, 0.8452, 0.6551], ["O", 0.5601, 0.6826, 0.8414], ["O", 0.0956, 0.0856, 0.8062], ["O", 0.4239, 0.0821, 0.8653], ["O", 0.6934, 0.2702, 0.8061], ["O", 0.4987, 0.8238, 0.9169], ["O", 0.5607, 0.7451, 0.6614], ["O", 0.4301, 0.826, 0.859], ["O", 0.3214, 0.6857, 0.8098], ["Ta", 0.0128, 0.8604, 0.6292], ["Sn", 0.2751, 0.2487, 0.82], ["Sn", 0.168, 0.1494, 0.9399], ["O", 0.5461, 0.5009, 0.6124], ["O", 0.5257, 0.5282, 0.9636], ["O", 0.9959, 0.54, 0.6954], ["Ta", 0.2385, 0.9871, 0.8773], ["O", 0.0038, 0.7187, 0.6604], ["Sn", 0.7624, 0.2033, 0.6382], ["O", 0.1281, 0.2732, 0.7592], ["O", 0.9383, 0.2117, 0.7102], ["O", 0.9664, 0.2992, 0.6472], ["O", 0.84, 0.6964, 0.6107], ["O", 0.6314, 0.0463, 0.7115], ["O", 0.5205, 0.3512, 0.9196], ["Sn", 0.3372, 0.0257, 0.6355], ["O", 0.8305, 0.4951, 0.9214], ["O", 0.7563, 0.3591, 0.658], ["Sn", 0.7158, 0.7262, 0.7379], ["O", 0.999, 0.1909, 0.8543], ["O", 0.6556, 0.3306, 0.9633], ["O", 0.475, 0.9847, 0.6103], ["O", 0.2154, 0.1252, 0.8533], ["O", 0.111, 0.0571, 0.7098], ["Sn", 0.651, 0.9051, 0.6914], ["O", 0.5214, 0.0, 0.8174], ["Ta", 0.1154, 0.4515, 0.6309], ["O", 0.0204, 0.5117, 0.6084], ["Ta", 0.6374, 0.529, 0.8461], ["O", 0.9376, 0.6728, 0.7746], ["O", 0.3344, 0.6673, 0.6112], ["O", 0.4914, 0.0186, 0.961], ["Ta", 0.8173, 0.4967, 0.688], ["O", 0.665, 0.5254, 0.6602], ["O", 0.7548, 0.9754, 0.8145], ["Sn", 0.0006, 0.1135, 0.7359], ["O", 0.5527, 0.7493, 0.7201], ["O", 0.7331, 0.3582, 0.7136], ["O", 0.9157, 0.8313, 0.8253], ["O", 0.2311, 0.4017, 0.8085], ["O", 0.6478, 0.0085, 0.6552], ["O", 0.1338, 0.7841, 0.9641], ["Sn", 0.5972, 0.1879, 0.8422], ["O", 0.3352, 0.1815, 0.9643], ["Sn", 0.3135, 0.8466, 0.823], ["Sn", 0.6441, 0.9937, 0.9383], ["O", 0.1349, 0.8397, 0.7057], ["O", 0.6269, 0.3647, 0.8589], ["O", 0.2561, 0.8558, 0.9017], ["O", 0.8185, 0.6622, 0.7052], ["O", 0.3717, 0.185, 0.6098], ["O", 0.8198, 0.0729, 0.7566], ["O", 0.1176, 0.2332, 0.9094], ["O", 0.633, 0.8013, 0.6102], ["O", 0.6403, 0.1601, 0.9196], ["Sn", 0.9937, 0.0152, 0.8431], ["O", 0.2453, 0.5848, 0.755], ["O", 0.7006, 0.1035, 0.8632], ["O", 0.0459, 0.9528, 0.7563], ["O", 0.3342, 0.8613, 0.6547], ["O", 0.2809, 0.0894, 0.9155], ["O", 0.7369, 0.5408, 0.816], ["Sn", 0.6632, 0.0097, 0.7837], ["O", 0.3768, 0.1677, 0.75], ["O", 0.3305, 0.7396, 0.7036], ["O", 0.0152, 0.4825, 0.805], ["O", 0.0004, 0.9907, 0.6073], ["O", 0.1663, 0.8606, 0.6087], ["O", 0.1674, 0.3254, 0.9599], ["Sn", 0.1474, 0.4182, 0.9238], ["Sn", 0.4688, 0.1687, 0.9363], ["Sn", 0.8445, 0.4769, 0.7887], ["O", 0.6672, 0.6823, 0.9216], ["Sn", 0.1004, 0.4185, 0.7769], ["O", 0.7574, 0.6475, 0.8726], ["Sn", 0.2219, 0.9862, 0.7356], ["Sn", 0.6766, 0.6833, 0.6368], ["O", 0.9777, 0.4773, 0.962]]}, "structure_after_r2scan": {"lattice_angstrom": [[9.567, 5.524, 0.0], [-9.567, 5.524, 0.0], [0.0, 0.0, 49.035]], "sites_fractional": [["Ga", 0.0056, 0.5011, 0.5718], ["Ga", 0.1738, 0.8356, 0.571], ["Ga", 0.0041, 0.0019, 0.5701], ["Ga", 0.1744, 0.3355, 0.5721], ["Ga", 0.3402, 0.6681, 0.574], ["Ga", 0.3405, 0.1688, 0.5731], ["Ga", 0.5069, 0.4999, 0.5743], ["Ga", 0.6708, 0.8336, 0.5732], ["Ga", 0.5047, 0.0014, 0.5731], ["Ga", 0.6721, 0.3291, 0.5721], ["Ga", 0.8368, 0.6671, 0.5716], ["Ga", 0.8338, 0.163, 0.571], ["N", 0.1735, 0.6685, 0.5594], ["N", 0.339, 0.0025, 0.5592], ["N", 0.1737, 0.1687, 0.5594], ["N", 0.3429, 0.5034, 0.5597], ["N", 0.5051, 0.8351, 0.56], ["N", 0.5065, 0.3355, 0.5598], ["N", 0.6701, 0.6665, 0.5598], ["N", 0.8355, 0.9961, 0.5584], ["N", 0.6677, 0.1642, 0.558], ["N", 0.8377, 0.5005, 0.5598], ["N", 0.0044, 0.8323, 0.5586], ["N", 0.0037, 0.3321, 0.5593], ["Ga", 0.1682, 0.6671, 0.5195], ["Ga", 0.3347, 0.0009, 0.5194], ["Ga", 0.1683, 0.1676, 0.5194], ["Ga", 0.3355, 0.5013, 0.5199], ["Ga", 0.5006, 0.8337, 0.52], ["Ga", 0.5008, 0.3341, 0.5199], ["Ga", 0.6665, 0.6665, 0.5197], ["Ga", 0.8327, 0.9989, 0.519], ["Ga", 0.666, 0.1659, 0.519], ["Ga", 0.8338, 0.5, 0.5195], ["Ga", 0.0004, 0.8328, 0.519], ["Ga", 0.0005, 0.333, 0.5194], ["N", 0.0, 0.5, 0.5062], ["N", 0.1667, 0.8333, 0.5062], ["N", 0.0, 0.0, 0.5062], ["N", 0.1667, 0.3333, 0.5062], ["N", 0.3333, 0.6667, 0.5062], ["N", 0.3333, 0.1667, 0.5062], ["N", 0.5, 0.5, 0.5062], ["N", 0.6667, 0.8333, 0.5062], ["N", 0.5, 0.0, 0.5062], ["N", 0.6667, 0.3333, 0.5062], ["N", 0.8333, 0.6667, 0.5062], ["N", 0.8333, 0.1667, 0.5062], ["Ga", 0.0, 0.5, 0.4663], ["Ga", 0.1667, 0.8333, 0.4663], ["Ga", 0.0, 0.0, 0.4663], ["Ga", 0.1667, 0.3333, 0.4663], ["Ga", 0.3333, 0.6667, 0.4663], ["Ga", 0.3333, 0.1667, 0.4663], ["Ga", 0.5, 0.5, 0.4663], ["Ga", 0.6667, 0.8333, 0.4663], ["Ga", 0.5, 0.0, 0.4663], ["Ga", 0.6667, 0.3333, 0.4663], ["Ga", 0.8333, 0.6667, 0.4663], ["Ga", 0.8333, 0.1667, 0.4663], ["N", 0.1667, 0.6667, 0.4532], ["N", 0.3333, 1.0, 0.4532], ["N", 0.1667, 0.1667, 0.4532], ["N", 0.3333, 0.5, 0.4532], ["N", 0.5, 0.8333, 0.4532], ["N", 0.5, 0.3333, 0.4532], ["N", 0.6667, 0.6667, 0.4532], ["N", 0.8333, 1.0, 0.4532], ["N", 0.6667, 0.1667, 0.4532], ["N", 0.8333, 0.5, 0.4532], ["N", 0.0, 0.8333, 0.4532], ["N", 1.0, 0.3333, 0.4532], ["Ga", 0.1667, 0.6667, 0.4133], ["Ga", 0.3333, 1.0, 0.4133], ["Ga", 0.1667, 0.1667, 0.4133], ["Ga", 0.3333, 0.5, 0.4133], ["Ga", 0.5, 0.8333, 0.4133], ["Ga", 0.5, 0.3333, 0.4133], ["Ga", 0.6667, 0.6667, 0.4133], ["Ga", 0.8333, 1.0, 0.4133], ["Ga", 0.6667, 0.1667, 0.4133], ["Ga", 0.8333, 0.5, 0.4133], ["Ga", 0.0, 0.8333, 0.4133], ["Ga", 1.0, 0.3333, 0.4133], ["N", 0.0, 0.5, 0.4002], ["N", 0.1667, 0.8333, 0.4002], ["N", 0.0, 0.0, 0.4002], ["N", 0.1667, 0.3333, 0.4002], ["N", 0.3333, 0.6667, 0.4002], ["N", 0.3333, 0.1667, 0.4002], ["N", 0.5, 0.5, 0.4002], ["N", 0.6667, 0.8333, 0.4002], ["N", 0.5, 0.0, 0.4002], ["N", 0.6667, 0.3333, 0.4002], ["N", 0.8333, 0.6667, 0.4002], ["N", 0.8333, 0.1667, 0.4002], ["Ga", 0.0, 0.5, 0.3603], ["Ga", 0.1667, 0.8333, 0.3603], ["Ga", 0.0, 0.0, 0.3603], ["Ga", 0.1667, 0.3333, 0.3603], ["Ga", 0.3333, 0.6667, 0.3603], ["Ga", 0.3333, 0.1667, 0.3603], ["Ga", 0.5, 0.5, 0.3603], ["Ga", 0.6667, 0.8333, 0.3603], ["Ga", 0.5, 0.0, 0.3603], ["Ga", 0.6667, 0.3333, 0.3603], ["Ga", 0.8333, 0.6667, 0.3603], ["Ga", 0.8333, 0.1667, 0.3603], ["N", 0.1667, 0.6667, 0.3473], ["N", 0.3333, 1.0, 0.3473], ["N", 0.1667, 0.1667, 0.3473], ["N", 0.3333, 0.5, 0.3473], ["N", 0.5, 0.8333, 0.3473], ["N", 0.5, 0.3333, 0.3473], ["N", 0.6667, 0.6667, 0.3473], ["N", 0.8333, 1.0, 0.3473], ["N", 0.6667, 0.1667, 0.3473], ["N", 0.8333, 0.5, 0.3473], ["N", 0.0, 0.8333, 0.3473], ["N", 1.0, 0.3333, 0.3473], ["H", 0.3333, 1.0, 0.3265], ["H", 0.1667, 0.1667, 0.3265], ["H", 0.3333, 0.5, 0.3265], ["H", 0.5, 0.8333, 0.3265], ["H", 0.6667, 0.6667, 0.3265], ["H", 0.6667, 0.1667, 0.3265], ["H", 0.8333, 0.5, 0.3265], ["H", 0.0, 0.8333, 0.3265], ["H", 1.0, 0.3333, 0.3265], ["Ga", 0.9953, 0.4971, 0.9998], ["Ga", 0.1595, 0.8282, 0.9998], ["Ga", 0.9991, 0.0004, 0.9983], ["Ga", 0.1648, 0.3353, 0.9991], ["Ga", 0.3283, 0.6642, 0.9995], ["Ga", 0.3286, 0.1679, 0.0017], ["Ga", 0.4972, 0.5016, 0.0006], ["Ga", 0.6608, 0.8346, 0.0003], ["Ga", 0.4917, 0.0003, 0.9993], ["Ga", 0.6623, 0.3325, 0.0017], ["Ga", 0.8315, 0.6655, 0.0002], ["Ga", 0.8271, 0.1645, 0.9999], ["N", 0.1617, 0.6627, 0.013], ["N", 0.3257, 0.9976, 0.0126], ["N", 0.1623, 0.1683, 0.013], ["N", 0.3304, 0.4983, 0.0134], ["N", 0.4936, 0.8347, 0.0129], ["N", 0.4972, 0.335, 0.0136], ["N", 0.6658, 0.6695, 0.0128], ["N", 0.8309, 0.9996, 0.012], ["N", 0.6604, 0.1642, 0.0133], ["N", 0.8305, 0.498, 0.0137], ["N", 0.996, 0.8334, 0.0128], ["N", 0.9959, 0.3306, 0.0123], ["Ga", 0.1662, 0.666, 0.0527], ["Ga", 0.3324, 0.9991, 0.0528], ["Ga", 0.1655, 0.167, 0.0527], ["Ga", 0.3327, 0.4996, 0.0529], ["Ga", 0.4988, 0.8336, 0.0527], ["Ga", 0.4998, 0.334, 0.0533], ["Ga", 0.667, 0.6674, 0.0528], ["Ga", 0.8335, 1.0, 0.0524], ["Ga", 0.6657, 0.1659, 0.053], ["Ga", 0.8336, 0.5, 0.0532], ["Ga", 0.9996, 0.8337, 0.0526], ["Ga", 0.9998, 0.3331, 0.0525], ["N", 0.0, 0.5, 0.066], ["N", 0.1667, 0.8333, 0.066], ["N", 0.0, 0.0, 0.066], ["N", 0.1667, 0.3333, 0.066], ["N", 0.3333, 0.6667, 0.066], ["N", 0.3333, 0.1667, 0.066], ["N", 0.5, 0.5, 0.066], ["N", 0.6667, 0.8333, 0.066], ["N", 0.5, 0.0, 0.066], ["N", 0.6667, 0.3333, 0.066], ["N", 0.8333, 0.6667, 0.066], ["N", 0.8333, 0.1667, 0.066], ["Ga", 0.0, 0.5, 0.1059], ["Ga", 0.1667, 0.8333, 0.1059], ["Ga", 0.0, 0.0, 0.1059], ["Ga", 0.1667, 0.3333, 0.1059], ["Ga", 0.3333, 0.6667, 0.1059], ["Ga", 0.3333, 0.1667, 0.1059], ["Ga", 0.5, 0.5, 0.1059], ["Ga", 0.6667, 0.8333, 0.1059], ["Ga", 0.5, 0.0, 0.1059], ["Ga", 0.6667, 0.3333, 0.1059], ["Ga", 0.8333, 0.6667, 0.1059], ["Ga", 0.8333, 0.1667, 0.1059], ["N", 0.1667, 0.6667, 0.119], ["N", 0.3333, 1.0, 0.119], ["N", 0.1667, 0.1667, 0.119], ["N", 0.3333, 0.5, 0.119], ["N", 0.5, 0.8333, 0.119], ["N", 0.5, 0.3333, 0.119], ["N", 0.6667, 0.6667, 0.119], ["N", 0.8333, 1.0, 0.119], ["N", 0.6667, 0.1667, 0.119], ["N", 0.8333, 0.5, 0.119], ["N", 0.0, 0.8333, 0.119], ["N", 1.0, 0.3333, 0.119], ["Ga", 0.1667, 0.6667, 0.1589], ["Ga", 0.3333, 1.0, 0.1589], ["Ga", 0.1667, 0.1667, 0.1589], ["Ga", 0.3333, 0.5, 0.1589], ["Ga", 0.5, 0.8333, 0.1589], ["Ga", 0.5, 0.3333, 0.1589], ["Ga", 0.6667, 0.6667, 0.1589], ["Ga", 0.8333, 1.0, 0.1589], ["Ga", 0.6667, 0.1667, 0.1589], ["Ga", 0.8333, 0.5, 0.1589], ["Ga", 0.0, 0.8333, 0.1589], ["Ga", 1.0, 0.3333, 0.1589], ["N", 0.0, 0.5, 0.172], ["N", 0.1667, 0.8333, 0.172], ["N", 0.0, 0.0, 0.172], ["N", 0.1667, 0.3333, 0.172], ["N", 0.3333, 0.6667, 0.172], ["N", 0.3333, 0.1667, 0.172], ["N", 0.5, 0.5, 0.172], ["N", 0.6667, 0.8333, 0.172], ["N", 0.5, 0.0, 0.172], ["N", 0.6667, 0.3333, 0.172], ["N", 0.8333, 0.6667, 0.172], ["N", 0.8333, 0.1667, 0.172], ["Ga", 0.0, 0.5, 0.2119], ["Ga", 0.1667, 0.8333, 0.2119], ["Ga", 0.0, 0.0, 0.2119], ["Ga", 0.1667, 0.3333, 0.2119], ["Ga", 0.3333, 0.6667, 0.2119], ["Ga", 0.3333, 0.1667, 0.2119], ["Ga", 0.5, 0.5, 0.2119], ["Ga", 0.6667, 0.8333, 0.2119], ["Ga", 0.5, 0.0, 0.2119], ["Ga", 0.6667, 0.3333, 0.2119], ["Ga", 0.8333, 0.6667, 0.2119], ["Ga", 0.8333, 0.1667, 0.2119], ["N", 0.1667, 0.6667, 0.2249], ["N", 0.3333, 1.0, 0.2249], ["N", 0.1667, 0.1667, 0.2249], ["N", 0.3333, 0.5, 0.2249], ["N", 0.5, 0.8333, 0.2249], ["N", 0.5, 0.3333, 0.2249], ["N", 0.6667, 0.6667, 0.2249], ["N", 0.8333, 1.0, 0.2249], ["N", 0.6667, 0.1667, 0.2249], ["N", 0.8333, 0.5, 0.2249], ["N", 0.0, 0.8333, 0.2249], ["N", 1.0, 0.3333, 0.2249], ["H", 0.3333, 1.0, 0.2457], ["H", 0.1667, 0.1667, 0.2457], ["H", 0.3333, 0.5, 0.2457], ["H", 0.5, 0.8333, 0.2457], ["H", 0.6667, 0.6667, 0.2457], ["H", 0.6667, 0.1667, 0.2457], ["H", 0.8333, 0.5, 0.2457], ["H", 0.0, 0.8333, 0.2457], ["H", 1.0, 0.3333, 0.2457], ["O", 0.1703, 0.8716, 0.7852], ["O", 0.1504, 0.9815, 0.6548], ["Sn", 0.4922, 0.8273, 0.6337], ["O", 0.4214, 0.2336, 0.8083], ["Sn", 0.618, 0.899, 0.847], ["Sn", 0.3077, 0.718, 0.8915], ["O", 0.955, 0.7703, 0.9177], ["O", 0.021, 0.9489, 0.8803], ["O", 0.7867, 0.9293, 0.8676], ["O", 0.221, 0.5632, 0.6604], ["Sn", 0.1904, 0.7007, 0.681], ["Sn", 0.826, 0.8169, 0.897], ["O", 0.684, 0.3054, 0.6091], ["Sn", 0.8647, 0.1493, 0.8863], ["Ta", 0.3918, 0.741, 0.7417], ["O", 0.7977, 0.0025, 0.916], ["Sn", 0.6618, 0.5119, 0.9384], ["O", 0.013, 0.0062, 0.9612], ["O", 0.4176, 0.4421, 0.8375], ["Sn", 0.8048, 0.3229, 0.9402], ["O", 0.177, 0.883, 0.843], ["O", 0.2039, 0.3637, 0.6088], ["Sn", 0.5647, 0.3414, 0.6341], ["O", 0.6374, 0.3839, 0.7655], ["Ta", 0.5178, 0.2054, 0.7785], ["O", 0.6216, 0.1226, 0.7612], ["O", 0.8918, 0.3532, 0.7591], ["O", 0.7918, 0.1082, 0.6058], ["O", 0.8334, 0.6339, 0.9632], ["Sn", 0.9921, 0.8711, 0.7915], ["Sn", 0.0123, 0.8674, 0.688], ["O", 0.9312, 0.3181, 0.9109], ["O", 0.4794, 0.178, 0.6584], ["O", 0.7944, 0.16, 0.9622], ["O", 0.2235, 0.5657, 0.864], ["O", 0.3209, 0.6377, 0.963], ["O", 0.6295, 0.8403, 0.9629], ["Ta", 0.0054, 0.6626, 0.9376], ["Sn", 0.4823, 0.6661, 0.9405], ["O", 0.1244, 0.5995, 0.9178], ["O", 0.5429, 0.7985, 0.7682], ["O", 0.8567, 0.9024, 0.7088], ["Sn", 0.782, 0.1989, 0.7298], ["O", 0.3417, 0.8719, 0.7497], ["Sn", 0.3393, 0.5791, 0.8326], ["O", 0.337, 0.5524, 0.9117], ["O", 0.8672, 0.831, 0.6555], ["O", 0.5546, 0.6943, 0.8388], ["O", 0.0866, 0.0885, 0.8064], ["O", 0.4189, 0.0973, 0.8666], ["O", 0.6923, 0.2774, 0.8081], ["O", 0.4904, 0.8258, 0.9157], ["O", 0.5669, 0.7334, 0.6621], ["O", 0.4213, 0.8371, 0.8559], ["O", 0.3159, 0.7016, 0.8059], ["Ta", 0.0122, 0.8524, 0.6276], ["Sn", 0.2648, 0.2608, 0.8198], ["Sn", 0.1633, 0.153, 0.9401], ["O", 0.5473, 0.4967, 0.6126], ["O", 0.518, 0.5272, 0.963], ["O", 0.0092, 0.529, 0.6955], ["Ta", 0.232, 0.9973, 0.8763], ["O", 0.0238, 0.7157, 0.6618], ["Sn", 0.7788, 0.1951, 0.6387], ["O", 0.1258, 0.2768, 0.7577], ["O", 0.932, 0.1946, 0.708], ["O", 0.9836, 0.2937, 0.6462], ["O", 0.8465, 0.691, 0.6103], ["O", 0.6299, 0.0043, 0.716], ["O", 0.5147, 0.3496, 0.919], ["Sn", 0.341, 0.0177, 0.6361], ["O", 0.8226, 0.4939, 0.9215], ["O", 0.7737, 0.3479, 0.6584], ["Sn", 0.7644, 0.724, 0.7342], ["O", 0.9831, 0.1968, 0.8544], ["O", 0.6486, 0.3296, 0.9633], ["O", 0.4804, 0.9802, 0.6112], ["O", 0.2074, 0.1454, 0.8539], ["O", 0.1372, 0.0531, 0.711], ["Sn", 0.6659, 0.8861, 0.6918], ["O", 0.4813, 0.0317, 0.8096], ["Ta", 0.1307, 0.4511, 0.6304], ["O", 0.029, 0.5072, 0.6089], ["Ta", 0.6326, 0.5419, 0.8434], ["O", 0.8525, 0.6896, 0.7669], ["O", 0.3403, 0.6653, 0.6117], ["O", 0.4841, 0.0168, 0.9608], ["Ta", 0.8305, 0.4835, 0.687], ["O", 0.677, 0.5139, 0.6592], ["O", 0.7344, 0.9928, 0.8152], ["Sn", 0.0158, 0.115, 0.7331], ["O", 0.5922, 0.7204, 0.7213], ["O", 0.7423, 0.3455, 0.7128], ["O", 0.8876, 0.8423, 0.8245], ["O", 0.208, 0.407, 0.8082], ["O", 0.6641, 0.0011, 0.6568], ["O", 0.127, 0.7851, 0.9633], ["Sn", 0.5842, 0.1944, 0.8426], ["O", 0.3305, 0.1817, 0.9641], ["Sn", 0.2929, 0.8576, 0.8164], ["Sn", 0.6364, 0.9934, 0.9388], ["O", 0.1456, 0.8225, 0.7096], ["O", 0.6176, 0.3772, 0.8568], ["O", 0.237, 0.8497, 0.8955], ["O", 0.8392, 0.654, 0.7051], ["O", 0.3734, 0.1783, 0.6104], ["O", 0.8342, 0.0625, 0.7561], ["O", 0.1169, 0.2421, 0.9101], ["O", 0.64, 0.7965, 0.611], ["O", 0.6353, 0.1602, 0.9194], ["Sn", 0.9899, 0.0263, 0.8443], ["O", 0.2451, 0.5746, 0.7533], ["O", 0.686, 0.1075, 0.863], ["O", 0.0286, 0.9538, 0.7545], ["O", 0.3443, 0.8566, 0.6562], ["O", 0.2729, 0.0867, 0.9152], ["O", 0.737, 0.5538, 0.8135], ["Sn", 0.6672, 0.9894, 0.7791], ["O", 0.3678, 0.1355, 0.7542], ["O", 0.3596, 0.734, 0.7041], ["O", 0.0159, 0.5307, 0.7972], ["O", 0.0061, 0.9874, 0.6073], ["O", 0.1727, 0.859, 0.6094], ["O", 0.163, 0.3266, 0.9607], ["Sn", 0.1418, 0.4239, 0.9262], ["Sn", 0.4634, 0.1692, 0.9364], ["Sn", 0.8195, 0.4648, 0.787], ["O", 0.6584, 0.6798, 0.9205], ["Sn", 0.0895, 0.4199, 0.7746], ["O", 0.7492, 0.6581, 0.8703], ["Sn", 0.2135, 0.954, 0.7418], ["Sn", 0.6812, 0.6727, 0.6369], ["O", 0.9761, 0.4766, 0.9615]]}, "definitions": "The barrier for holes is the channel's valence edge less the insulator's, and that for electrons is the insulator's conduction edge less the channel's. By our own rule, the glass's valence edge passes over one filled level for every 20 anions, which in oxides usually puts it 0.2 to 0.7 eV under the highest, and with nitrogen can put it further. Its conduction edge passes over up to as many empty levels that are spread over fewer than ten atoms.", "run_times": ["r²SCAN and HSE06 on the channel's crystal (4 atoms): 11 s on 16 vCPUs (Intel Xeon).", "melt, quench and vibrations of the glass with PET-MAD, 6 runs (93 atoms): 1,549 to 2,548 s each on 4 vCPUs (AMD EPYC).", "r²SCAN relaxation of the glass in the DFT code, 6 runs (93 atoms): 180 to 453 s each on 16 vCPUs (AMD EPYC, Intel Xeon).", "levels of the glass in the DFT code, once with HSE06 and twice with dielectric-dependent PBE0, 6 runs (93 atoms): 226 to 415 s each on 16 vCPUs (AMD EPYC, Intel Xeon).", "melt and quench of the insulator on the channel with PET-MAD, 10 runs (301 atoms): 1,029 to 1,994 s each on 16 vCPUs (AMD EPYC, Intel Xeon).", "r²SCAN relaxation of the stack in the DFT code, 10 runs (391 atoms): 469 to 1,526 s each on 16 vCPUs (AMD EPYC, Intel Xeon)."]}